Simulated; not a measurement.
{"title": "HF turning OH into H₂O, on bare bixbyite In₂O₃(111) (after 1 HF)", "sort": "an anion's removal by an acid", "process": "chemical etching, by neutral molecules or atoms in a vacuum, with no ions, light or solvent", "equation": "*In + *OH + HF(g) → *In–F + H₂O(g)", "notation": "A star marks an atom that is bound to the rest of the solid, a dot a dangling bond, and (g) one molecule or atom in the gas. A cation is written with every halogen that touches it, shared ones included, and without its other anions, so that isn't its valence.", "surface": "bare bixbyite In₂O₃(111). The surface had already been through *In + *O + HF(g) → *In–F + *O–H. Each earlier step gave the lowest such product that a search found, whatever its barrier.", "molecules": ["HF, hydrogen fluoride"], "series": [{"series": "A molecule parts over two of the surface's atoms (the etchant: HF; the proton's relay: none; the earlier steps: 1 × HF on one anion; the atoms to which its halves are drawn: a cation and OH)", "what_changes": "the surface and its site", "here": "bare bixbyite In₂O₃(111); In and OH"}, {"series": "A molecule parts over two of the surface's atoms (the etchant: HX; the proton's relay: none; the surface: bare bixbyite In₂O₃(111); the earlier steps: 1 × HX on one O; the atoms to which its halves are drawn: In and OH)", "what_changes": "the halogen X", "here": "F"}], "method": {"slab": "The slab was cut from the bulk crystal, with 3 trilayers, of which the lowest is held. Its back is bare and relaxed. For this record DFT relaxed all but the 40 held atoms of the slab's 122 (In₄₈HO₇₂F), in a periodic cell of 14.32 by 14.32 Å at 120° (1.78 nm²) that is 25 Å high. The cell's sides and the held atoms' places were set beforehand, with our DFT code, another plane-wave PAW code.", "dft": "Plane-wave PAW DFT in VASP 6.6.1, with a cutoff of 500 eV, the Γ point alone, Gaussian smearing of 0.01 eV and a dipole correction. Each gas is one molecule in a box, at the same cutoff. The PAW datasets are VASP's F_GW_new, H_GW, In_d and O_GW_new, whose projectors are applied in real space on slabs. Structures were converged on r²SCAN+rVV10's own forces, to 0.03 eV/Å unless a doubt says otherwise, by our optimiser, in which a learned potential only chooses the next point. Each energy is then a single point from a fresh start, with its total moment held at a whole number. Where a closed shell on a slab had orbitals that polarise easily, or a narrow gap, a start with opposed moments was tried too, and a triplet if that won, if the gap was narrow or, in r²SCAN+rVV10, if one atom had filled and empty levels close together. A molecule with a small gap was tried at other total moments. Other methods began from r²SCAN+rVV10's moments, and on a slab kept an open shell's total. The lowest state is given, and that search can miss a lower one. The values in HSE06-D3(BJ), rev-vdW-DF2 and RPBE are such single points on r²SCAN+rVV10's structures, and not those methods' own minima or saddles. RPBE has no dispersion term, so can put a state that dispersion binds, as it does a large adsorbed molecule, far too high. Short launches in RPBE start each run, seed its spins, and print the charges of r²SCAN+rVV10's orbitals, which they then hold still. Their energies and forces, of which VASP can warn, aren't used. HSE06's exact exchange is on VASP's coarser grid (PRECFOCK = Fast), which by an estimate puts about 1% of such cases off by 0.02 to 0.05 eV, or over 10% of a small value.", "search": "Paths were searched with the potential PET-MAD (PET-MAD-S 1.6, learned from r²SCAN without spin), with D3(BJ) added. From 4 choices of reacting atoms it relaxed 98 poses with the bonds half made, tried to climb from 5 of them to saddles, and drove the bonds from 26 other starts, and found 3 paths, repeats included. The choices were of these sorts: over two bonded atoms; over two atoms that aren't bonded. 4 of the lowest paths were then tried in DFT. The record gives one that runs downhill from the gas if there is one, and otherwise the lowest, preferring those without side reactions. Each saddle has a negative curvature in DFT, and was followed down on both sides. A lower path, or another reaction altogether, may exist. Any barrier between the gas and the path's start wasn't searched for in DFT. Beside those counts, a second search from 24 new starts, with another learned potential, offered DFT two further paths. The path that is given came from it. The lowest product was also sought by a second search, from new starts.", "zero_point_terms": "They are harmonic, from the vibrations of 19 atoms at and around the reacting bonds, with all the others held. DFT's are from central differences of 0.03 Å, which soften the turning of an X–H, so that a free H₂'s or HF's reads up to about 200i cm⁻¹. "}, "known_errors": ["This sort of step hasn't been checked against measurements. Where 17 saddles from the same search were set against experiments, mostly for small molecules on silicon and metals, r²SCAN+rVV10's energy from the gas was off by 0.38 eV on average (70% of their mean size), and too low in 16. These checks, and any counts of repeated searches, are from calculations in our DFT code, another code. The quickest 26 of 28 steps that were searched afresh in both codes had the same sort of outcome, though in one a search found only a part of the path. Their r²SCAN+rVV10 barriers and other energies differed by a mean 0.018 eV (under 2%), and by at most 0.05 eV but for two reaction energies (0.13 and 0.28 eV), whose searches probably found different products. The other 2 weren't compared.", "In a random 44 steps with a whole barrier, a harder search from another seed moved that by a mean 0.04 eV (3%), and lowered no highest saddle by over 0.05 eV, but in two it found only a barrier 0.3 or 0.5 eV (5 or 48%) higher. Of eight with a partial or stray path, it lowered one by 1.05 eV (75% of those barriers' mean). Of 11 with no barrier, it gave a saddle in one. ", "Energies are electronic ones, extrapolated to no smearing, with no zero-point, thermal or entropy terms and no spin–orbit coupling. They hold for this slab and coverage, and the slab's size wasn't varied for this case.", "A surface that earlier steps prepared may not be in its lowest form. "], "doubts": ["Some of these results are doubtful; see the notes after them."], "reacting_bonds": {"mechanism_searched": "The molecule's F goes to In. Its H goes to OH, which leaves as H₂O.", "site_and_mechanism": "over two bonded atoms", "bonds_to_form": ["In103–F123", "O118–H124"], "bonds_to_break": ["F123–H124"], "bonds_free_to_break_or_stay": ["O118–In95", "O118–In100", "O118–In103"]}, "outcome": "Two saddles were found on the path.", "values": [{"quantity": "barrier", "definition": "The energy of saddle 1 less that of the adsorbed complex. It's the path's largest rise from a minimum to a later saddle. The path itself starts 0.38 eV above the latter, and no barrier between those two was calculated.", "eV": {"r²SCAN+rVV10": 1.17, "HSE06-D3(BJ)": 1.25, "rev-vdW-DF2": 1.11, "RPBE": 0.99}, "agreement": "The slab's 3 methods with dispersion span 0.14 eV, or 12% of r²SCAN+rVV10's value.", "zero_point_term_to_add_eV": {"r²SCAN+rVV10": -0.01}}, {"quantity": "saddle's energy from the gas", "definition": "The energy of saddle 1 less that of the reactants apart. It's negative where the saddle lies below the gas's level.", "eV": {"r²SCAN+rVV10": -0.03, "HSE06-D3(BJ)": 0.07, "rev-vdW-DF2": 0.09, "RPBE": 0.37}, "agreement": "The slab's 3 methods with dispersion lie on both sides of zero, and span 0.12 eV.", "zero_point_term_to_add_eV": {"r²SCAN+rVV10": 0.04}}, {"quantity": "reverse barrier", "definition": "The energy of saddle 1 less that of the path's end. It's the largest such rise on the way back from the path's end.", "eV": {"r²SCAN+rVV10": 0.55, "HSE06-D3(BJ)": 0.58, "rev-vdW-DF2": 0.5, "RPBE": 0.41}, "agreement": "The slab's 3 methods with dispersion span 0.08 eV, or 15% of r²SCAN+rVV10's value.", "zero_point_term_to_add_eV": {"r²SCAN+rVV10": -0.07}}, {"quantity": "adsorption energy", "definition": "The energy of the adsorbed complex less that of the reactants apart. It's negative where the gas binds, before it reacts. Only places near the reacting sites were searched.", "eV": {"r²SCAN+rVV10": -1.21, "HSE06-D3(BJ)": -1.18, "rev-vdW-DF2": -1.02, "RPBE": -0.61}, "agreement": "The slab's 3 methods with dispersion agree on the sign, and span 0.19 eV, or 16% of r²SCAN+rVV10's value. RPBE, without dispersion, has the same sign as r²SCAN+rVV10.", "zero_point_term_to_add_eV": {"r²SCAN+rVV10": 0.06}}, {"quantity": "reaction energy", "definition": "The energy of the products apart less that of the reactants apart. It's negative where the step releases energy. The surface after was relaxed from this path's end, and may not be in its lowest form.", "eV": {"r²SCAN+rVV10": -0.17, "HSE06-D3(BJ)": -0.13, "rev-vdW-DF2": -0.13, "RPBE": -0.25}, "agreement": "The slab's 3 methods with dispersion agree on the sign, and span 0.04 eV, or 24% of r²SCAN+rVV10's value. RPBE, without dispersion, has the same sign as r²SCAN+rVV10.", "zero_point_term_to_add_eV": {"r²SCAN+rVV10": 0.01}}, {"quantity": "reaction energy before anything leaves", "definition": "The energy of the path's end less that of the reactants apart.", "eV": {"r²SCAN+rVV10": -0.59, "HSE06-D3(BJ)": -0.5, "rev-vdW-DF2": -0.4, "RPBE": -0.04}, "agreement": "The slab's 3 methods with dispersion agree on the sign, and span 0.19 eV, or 32% of r²SCAN+rVV10's value. RPBE, without dispersion, has the same sign as r²SCAN+rVV10.", "zero_point_term_to_add_eV": {"r²SCAN+rVV10": 0.12}}, {"quantity": "desorption energy of what leaves", "definition": "The energy of the products apart less that of the path's end. It includes the surface's relaxation afterwards, and no barrier to it was searched for.", "eV": {"r²SCAN+rVV10": 0.42, "HSE06-D3(BJ)": 0.38, "rev-vdW-DF2": 0.27, "RPBE": -0.21}, "agreement": "The slab's 3 methods with dispersion agree on the sign, and span 0.15 eV, or 36% of r²SCAN+rVV10's value. RPBE, without dispersion, has the opposite sign to r²SCAN+rVV10.", "zero_point_term_to_add_eV": {"r²SCAN+rVV10": -0.11}}], "rate_constants": {"about": "log₁₀ of rates in s⁻¹ over one saddle at one site, by harmonic transition-state theory. Each takes its method's energies, and r²SCAN+rVV10's quantum vibrations of the atoms that the zero-point terms cover, with those under 50 cm⁻¹ raised to that. The spread is that of the methods with dispersion. It isn't the whole error, since tunnelling, other paths, anharmonic motion and the other atoms' entropy are left out. None is given where a barrier is too low for the theory, or from a molecule that the method binds by under 3kT. They haven't been checked against measurements, and aren't rates of growth or etching.", "tables": [{"of": "From the gas over saddle 1. It's for a free site and an ideal gas at 1 Torr, and holds while adsorbed molecules mostly desorb again. None is given where they would mostly fill the site.", "rates": [{"celsius": 250, "log10_per_second": {"r²SCAN+rVV10": null, "HSE06-D3(BJ)": null, "rev-vdW-DF2": 2.4, "RPBE": -0.3}}, {"celsius": 600, "log10_per_second": {"r²SCAN+rVV10": 3.8, "HSE06-D3(BJ)": 3.2, "rev-vdW-DF2": 3.1, "RPBE": 1.5}, "spread_in_decades": 0.7}]}, {"of": "From the adsorbed complex over saddle 1. The molecule can desorb instead, so this doesn't rank gases by how readily they react.", "rates": [{"celsius": 25, "log10_per_second": {"r²SCAN+rVV10": -6.4, "HSE06-D3(BJ)": -7.7, "rev-vdW-DF2": -5.3, "RPBE": -3.2}, "spread_in_decades": 2.4}, {"celsius": 250, "log10_per_second": {"r²SCAN+rVV10": 2.5, "HSE06-D3(BJ)": 1.7, "rev-vdW-DF2": 3.1, "RPBE": 4.3}, "spread_in_decades": 1.4}, {"celsius": 600, "log10_per_second": {"r²SCAN+rVV10": 7.3, "HSE06-D3(BJ)": 6.8, "rev-vdW-DF2": 7.7, "RPBE": 8.4}, "spread_in_decades": 0.9}]}, {"of": "Backwards from the path's end over saddle 1. The molecule can desorb instead, so this doesn't rank gases by how readily they react.", "rates": [{"celsius": 25, "log10_per_second": {"r²SCAN+rVV10": 4.9, "HSE06-D3(BJ)": 4.4, "rev-vdW-DF2": 5.8, "RPBE": null}, "spread_in_decades": 1.4}, {"celsius": 250, "log10_per_second": {"r²SCAN+rVV10": 8.6, "HSE06-D3(BJ)": 8.3, "rev-vdW-DF2": 9.1, "RPBE": null}, "spread_in_decades": 0.8}, {"celsius": 600, "log10_per_second": {"r²SCAN+rVV10": 10.6, "HSE06-D3(BJ)": 10.5, "rev-vdW-DF2": null, "RPBE": null}}]}]}, "notes": ["A separate search over sites and conformers found no product of this equation alone that lies more than 0.05 eV below this path's."], "states": {"about": "All of these are r²SCAN+rVV10's, unless a key names another method. An atom's number is its place in the cell, and a bonded neighbour is any atom within about 1.3 times the sum of the covalent radii, which at a saddle can be a mere contact. Energies count from the surface before the step, with any arriving gas far away. An imaginary wavenumber is from DFT's curvature along a direction that the optimiser's model gave, so its size is roughly a lower limit. Stiff vibrations are the harmonic ones above 1300 cm⁻¹, of the atoms around the reacting bonds alone. A slab's gap and edges are those of the whole thin slab at its k-points, surface states and underside included, so they aren't the material's own. Where a molecule has no bound empty level, its LUMO is a state of its box. The dipole is the whole cell's, and is positive where its positive end is on top. Bader's charges are from VASP's smooth valence density, in basins that critic2 found, and in tests lay up to 0.23 e from those of our DFT code (about 6% of Si's, and 10% of H's). ", "in_order": [{"state": "the surface before the step", "is": "a minimum", "lengths_Å": {"O118–In95": 2.34, "O118–In100": 2.32, "O118–In103": 2.29}, "stiff_vibrations_per_cm": [3777], "bonded_neighbours_Å": {"In95": "O114 2.12, O117 2.13, O82 2.19, O85 2.21, O72 2.26, O118 2.34", "In100": "O119 2.14, O120 2.15, O81 2.20, O83 2.20, O82 2.22, O118 2.32", "In103": "O88 2.11, O85 2.15, O115 2.15, O83 2.23, O118 2.29, F121 2.23", "O118": "H122 0.97, In103 2.29, In100 2.32, In95 2.34"}, "bader_charges_e": {"In95": 1.93, "In100": 1.93, "In103": 1.97, "O118": -1.32}, "gap_eV": {"r²SCAN+rVV10": 1.39, "HSE06-D3(BJ)": 2.36}, "band_edges_from_the_vacuum_eV": {"r²SCAN+rVV10": {"highest_filled": -6.4, "lowest_empty": -5.01}, "HSE06-D3(BJ)": {"highest_filled": -7.1, "lowest_empty": -4.73}}, "dipole_e_Å": 0.09}, {"state": "the arriving gas", "is": "a molecule of HF", "lengths_Å": {"F123–H124": 0.92}, "stiff_vibrations_per_cm": [4055], "bonded_neighbours_Å": {"F123": "H124 0.92", "H124": "F123 0.92"}, "bader_charges_e": {"F123": -0.77, "H124": 0.77}, "homo_lumo_gap_eV": {"r²SCAN+rVV10": 9.72, "HSE06-D3(BJ)": 10.73}}, {"state": "the adsorbed complex", "is": "a minimum off the path, the lowest that was found with the gas whole, which may lie at another site", "energy_eV": -1.21, "lengths_Å": {"F123–H124": 1.11, "F123–In97": 2.19, "H124–F121": 1.17}, "stiff_vibrations_per_cm": [1599, 3779], "bonded_neighbours_Å": {"In97": "O90 2.13, O114 2.13, O71 2.22, O91 2.22, O85 2.25, F123 2.19", "F121": "H124 1.17, In103 2.19", "F123": "H124 1.11, In97 2.19", "H124": "F123 1.11, F121 1.17"}, "bader_charges_e": {"In97": 1.96, "F121": -0.79, "F123": -0.78, "H124": 0.75, "sum over the atoms from the gas": -0.03}, "gap_eV": {"r²SCAN+rVV10": 1.41, "HSE06-D3(BJ)": 2.39}, "dipole_e_Å": -0.07, "other_bonds_since_the_reactants": "In97–F123 and F121–H124 formed, and In99–F121 parted"}, {"state": "the path's start", "is": "a minimum", "energy_eV": -0.82, "lengths_Å": {"In103–F123": 3.99, "O118–H124": 2.98, "F123–H124": 1.0, "O118–In95": 2.33, "O118–In100": 2.29, "O118–In103": 2.26}}, {"state": "saddle 1", "is": "a saddle", "energy_eV": -0.03, "lengths_Å": {"In103–F123": 2.63, "O118–H124": 2.0, "F123–H124": 0.93, "O118–In95": 2.3, "O118–In100": 2.28, "O118–In103": 2.56}, "angles_deg": {"H124–F123–In103": 85, "O118–In103–F123": 62, "F123–H124–O118": 127, "In95–O118–H124": 156, "In100–O118–H124": 102, "In103–O118–H124": 72}, "imaginary_wavenumber_per_cm": 357, "stiff_vibrations_per_cm": [3730, 3815], "bonded_neighbours_Å": {"In95": "O114 2.13, O117 2.14, O82 2.20, O85 2.21, O72 2.24, O118 2.30", "In100": "O120 2.15, O119 2.15, O81 2.19, O83 2.20, O82 2.23, O118 2.28", "In103": "O88 2.11, O85 2.14, O115 2.15, O83 2.24, O118 2.56, F121 2.23", "O118": "H122 0.97, In100 2.28, In95 2.30, In103 2.56", "F123": "H124 0.93", "H124": "F123 0.93"}, "bader_charges_e": {"In95": 1.93, "In100": 1.93, "In103": 1.98, "O118": -1.32, "F123": -0.8, "H124": 0.79}, "gap_eV": {"r²SCAN+rVV10": 1.39, "HSE06-D3(BJ)": 2.37}, "dipole_e_Å": 0.01}, {"state": "intermediate 1", "is": "a minimum", "energy_eV": -0.58, "lengths_Å": {"In103–F123": 2.11, "O118–H124": 1.12, "F123–H124": 1.21, "O118–In95": 2.32, "O118–In100": 2.35, "O118–In103": 3.25}}, {"state": "saddle 2", "is": "a saddle", "energy_eV": -0.4, "lengths_Å": {"In103–F123": 2.08, "O118–H124": 1.01, "F123–H124": 1.41, "O118–In95": 2.23, "O118–In100": 3.01, "O118–In103": 3.59}, "angles_deg": {"H124–F123–In103": 115, "O118–In103–F123": 38, "F123–H124–O118": 150, "In95–O118–H124": 122, "In100–O118–H124": 77, "In103–O118–H124": 46}, "stiff_vibrations_per_cm": [1474, 2853, 3828], "bonded_neighbours_Å": {"In95": "O114 2.11, O117 2.13, O82 2.19, O85 2.21, O72 2.23, O118 2.23", "In100": "O119 2.13, O120 2.14, O83 2.17, O81 2.18, O82 2.22", "In103": "F123 2.08, F121 2.27, O88 2.09, O115 2.16, O85 2.18, O83 2.25", "O118": "H122 0.96, H124 1.01, In95 2.23", "F123": "In103 2.08", "H124": "O118 1.01"}, "bader_charges_e": {"In95": 1.94, "In100": 1.91, "In103": 2.0, "O118": -1.34, "F123": -0.76, "H124": 0.72}, "gap_eV": {"r²SCAN+rVV10": 1.41, "HSE06-D3(BJ)": 2.38}, "dipole_e_Å": 0.01}, {"state": "the path's end", "is": "a minimum", "energy_eV": -0.59, "lengths_Å": {"In103–F123": 2.17, "O118–H124": 0.98, "F123–H124": 1.68, "O118–In95": 2.34, "O118–In100": 3.93, "O118–In103": 3.84}, "stiff_vibrations_per_cm": [1544, 3535, 3770], "bonded_neighbours_Å": {"In95": "O117 2.10, O114 2.13, O82 2.18, O85 2.20, O72 2.27, O118 2.34", "In100": "O119 2.13, O120 2.15, O81 2.20, O83 2.21, O82 2.22, F123 2.25", "In103": "O88 2.10, O115 2.14, O85 2.16, O83 2.24, F123 2.17, F121 2.25", "O118": "H122 0.97, H124 0.98, In95 2.34", "F123": "In103 2.17, In100 2.25", "H124": "O118 0.98"}, "bader_charges_e": {"In95": 1.93, "In100": 1.95, "In103": 2.0, "O118": -1.32, "F123": -0.78, "H124": 0.71}, "gap_eV": {"r²SCAN+rVV10": 1.41, "HSE06-D3(BJ)": 2.38}, "dipole_e_Å": -0.01, "other_bonds_since_the_reactants": "In100–F123 formed"}, {"state": "the surface after the step", "is": "a minimum", "lengths_Å": {"In103–F123": 2.3}, "bonded_neighbours_Å": {"In95": "O114 2.12, O117 2.12, O82 2.19, O85 2.21, O72 2.25, F123 2.32", "In100": "O119 2.14, O120 2.14, O81 2.20, O83 2.20, O82 2.21, F123 2.31", "In103": "O88 2.11, O85 2.14, O115 2.14, O83 2.22, F121 2.22, F123 2.30", "F123": "In103 2.30, In100 2.31, In95 2.32"}, "bader_charges_e": {"In95": 1.95, "In100": 1.94, "In103": 1.99, "F123": -0.78}, "gap_eV": {"r²SCAN+rVV10": 1.39, "HSE06-D3(BJ)": 2.36}, "band_edges_from_the_vacuum_eV": {"r²SCAN+rVV10": {"highest_filled": -6.66, "lowest_empty": -5.27}, "HSE06-D3(BJ)": {"highest_filled": -7.36, "lowest_empty": -5.0}}, "dipole_e_Å": -0.17, "other_bonds_since_the_reactants": "In95–F123 and In100–F123 formed"}, {"state": "the leaving gas", "is": "a molecule of H₂O", "lengths_Å": {"O118–H124": 0.96}, "stiff_vibrations_per_cm": [1628, 3778, 3882], "bonded_neighbours_Å": {"O118": "H124 0.96, H122 0.96", "H124": "O118 0.96"}, "bader_charges_e": {"O118": -1.21, "H124": 0.6}, "homo_lumo_gap_eV": {"r²SCAN+rVV10": 7.2, "HSE06-D3(BJ)": 7.95}}]}, "structures": {"about": "Positions in Å of the reacting groups and the atoms that hold them, with the vacuum along +z. The minima and saddles are r²SCAN+rVV10's. The slab is periodic in its plane, so two bonded atoms may be printed a cell apart.", "the path's start": "O72 5.18 9.02 10.58; O81 8.80 13.35 11.89; O82 7.07 10.54 11.91; O83 5.48 13.30 12.00; O85 3.59 10.68 12.15; O88 1.93 13.23 12.14; In95 5.35 9.51 12.80; In100 7.19 12.42 13.05; In103 3.68 12.58 13.15; O114 3.82 8.21 13.49; O115 3.71 14.66 13.69; O117 6.92 8.32 13.62; O118 5.40 11.44 14.09; O119 7.21 14.39 14.02; O120 8.85 11.38 13.93; F121 1.89 11.89 14.31; H122 5.57 11.59 15.03; F123 6.42 13.18 15.98; H124 6.79 13.79 15.29", "saddle 1": "O72 5.17 9.03 10.57; O81 8.82 13.33 11.88; O82 7.10 10.54 11.88; O83 5.44 13.23 12.06; O85 3.60 10.71 12.19; O88 1.90 13.24 12.14; In95 5.37 9.50 12.75; In100 7.22 12.42 13.07; In103 3.61 12.61 13.19; O114 3.83 8.22 13.47; O115 3.68 14.71 13.63; O117 6.93 8.33 13.63; O118 5.58 11.30 14.18; O119 7.21 14.37 13.98; O120 8.87 11.36 13.95; F121 1.84 11.86 14.30; H122 5.84 10.90 15.02; F123 4.11 12.87 15.75; H124 4.99 12.64 15.53", "saddle 2": "O72 5.17 9.01 10.57; O81 8.81 13.33 11.87; O82 7.03 10.56 11.96; O83 5.47 13.23 12.05; O85 3.65 10.69 12.27; O88 1.89 13.23 12.12; In95 5.36 9.38 12.76; In100 7.23 12.47 13.08; In103 3.59 12.67 13.17; O114 3.81 8.16 13.50; O115 3.66 14.79 13.57; O117 6.96 8.23 13.59; O118 5.85 10.35 14.71; O119 7.24 14.40 13.98; O120 8.84 11.37 13.94; F121 1.79 11.95 14.33; H122 6.08 9.72 15.41; F123 4.92 12.50 14.77; H124 5.39 11.19 15.03", "the path's end": "O72 5.17 9.01 10.60; O81 8.81 13.33 11.88; O82 6.99 10.57 12.02; O83 5.48 13.30 11.98; O85 3.66 10.66 12.26; O88 1.92 13.22 12.12; In95 5.35 9.38 12.83; In100 7.20 12.49 13.12; In103 3.67 12.64 13.12; O114 3.77 8.13 13.51; O115 3.69 14.71 13.65; O117 6.96 8.23 13.55; O118 5.21 9.76 15.14; O119 7.24 14.44 13.98; O120 8.84 11.37 13.95; F121 1.90 11.93 14.33; H122 4.40 9.28 15.35; F123 5.36 12.11 14.36; H124 5.07 10.72 15.27"}, "notes_on_the_results": {"doubts": ["In the adsorbed complex, from which the barrier counts, the gas is bonded to In97 and not to the reacting site. It binds there by 1.21 eV in r²SCAN+rVV10, so much of that value may be its release, and not the reaction's own barrier."]}, "run_times": ["search for the lowest product with the learned potential PET-MAD and D3(BJ), 2 runs (122 to 124 atoms): 168 to 275 s each on 16 vCPUs (Intel Xeon).", "r²SCAN+rVV10 relaxation in VASP, with the learned potential PET-MAD choosing the steps (120 atoms): 1,173 s on 16 vCPUs (AMD EPYC).", "r²SCAN+rVV10 single point in VASP, after a rough start in RPBE, 17 runs (120 to 124 atoms): 441 to 960 s each on 32 vCPUs (AMD EPYC, Intel Xeon).", "r²SCAN+rVV10 relaxation of a molecule in VASP, with the learned potential PET-MAD choosing the steps, 2 runs (2 to 3 atoms): 110 to 112 s each on 8 vCPUs (AMD EPYC).", "r²SCAN+rVV10 single point of a molecule in VASP, after a rough start in RPBE, 2 runs (2 to 3 atoms): 94 to 120 s each on 8 vCPUs (AMD EPYC).", "r²SCAN+rVV10 relaxation in VASP, with the learned potential PET-MAD choosing the steps, 11 runs (121 to 124 atoms): 701 to 2,558 s each on 32 vCPUs (AMD EPYC).", "relaxations with the learned potential PET-MAD and D3(BJ), 2 runs (121 to 122 atoms): 155 to 161 s each on 8 vCPUs (AMD EPYC, Intel Xeon).", "search for the step's paths with the learned potential PET-MAD and D3(BJ) (124 atoms): 7,084 s on 16 vCPUs (AMD EPYC).", "starts for a second search with the learned potential PET-MAD and D3(BJ) (124 atoms): 298 s on 8 vCPUs (AMD EPYC).", "searches for saddles and their ends with a learned potential, and not DFT (124 atoms): 54 s on one shared H100.", "single points on a second search's paths with the learned potential PET-MAD and D3(BJ) (124 atoms): 122 s on 4 vCPUs (AMD EPYC).", "r²SCAN+rVV10 search for saddles and their ends in VASP, with the learned potential PET-MAD choosing the steps (124 atoms): 15,480 s on 32 vCPUs (Intel Xeon).", "first guesses at the step's saddles with the learned potential PET-MAD and D3(BJ) (124 atoms): 255 s on 16 vCPUs (Intel Xeon).", "relaxations with a learned potential, and not DFT (121 atoms): 20 s on one shared H100.", "checks of the proposed structures with the learned potential PET-MAD and D3(BJ) (124 atoms): 43 s on 8 vCPUs (Intel Xeon).", "rev-vdW-DF2 single point of a molecule in VASP, after a rough start in RPBE, 2 runs (2 to 3 atoms): 34 to 39 s each on 8 vCPUs (AMD EPYC).", "RPBE single point of a molecule in VASP, after a rough start in RPBE, 2 runs (2 to 3 atoms): 20 to 22 s each on 8 vCPUs (AMD EPYC).", "HSE06-D3(BJ) single point of a molecule in VASP, after a rough start in RPBE, 2 runs (2 to 3 atoms): 29 to 30 s each on 8 vCPUs (AMD EPYC).", "rev-vdW-DF2 single point in VASP, after a rough start in RPBE, 6 runs (121 to 124 atoms): 355 to 687 s each on 16 vCPUs (AMD EPYC, Intel Xeon).", "RPBE single point in VASP, after a rough start in RPBE, 6 runs (121 to 124 atoms): 322 to 479 s each on 16 vCPUs (AMD EPYC).", "HSE06-D3(BJ) single point in VASP, after a rough start in RPBE, 6 runs (121 to 124 atoms): 1,779 to 3,067 s each on 32 vCPUs (AMD EPYC, Intel Xeon).", "r²SCAN+rVV10 force constants by finite differences in VASP, 6 runs (121 to 124 atoms): 18,777 to 35,985 s each on 32 vCPUs (AMD EPYC, Intel Xeon).", "r²SCAN+rVV10 force constants by finite differences in VASP, 2 runs (2 to 3 atoms): 263 to 345 s each on 8 vCPUs (AMD EPYC)."]}